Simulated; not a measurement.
{"step": "NH3* + O* → NH2* + OH*", "face": "Ru(10-15)", "about": "Part of a network of reactions for the thermal atomic layer deposition of Ru on itself. The slab was cut from the crystal at rev-vdW-DF2's lattice (a = 2.711, c = 4.276 Å), and is 7.2 Å thick, with its lowest 50% of atoms held. It has narrow (0001) terraces, between steps of both close-packed sorts. In rev-vdW-DF2's tests of this slab with Cl, CO and an adatom, a finer k-mesh than the energies' moved an energy of adsorption by up to 0.01 eV (0.6%), a wider cell (where the site was the same) by 0.01 eV (0.6%), and more held layers by 0.13 eV (7.0%), where the percentages are of those energies' mean size.", "method": "Plane-wave PAW DFT in our DFT code. rev-vdW-DF2 made the structures and vibrations, from starts that learned potentials proposed, and r²SCAN+rVV10, optB88-vdW and RPBE are single points on those structures. optB88-vdW is close kin to rev-vdW-DF2, so their agreement shows little, and RPBE has no dispersion, so it binds large fragments too weakly. A star marks what is adsorbed. Each fragment is alone in its cell on a clean face, where a film that grows is crowded and rough. Energies are electronic, with no zero-point energy unless they say so. The slab is Ru80, with its lowest 40 atoms held, in a cell of 1.35 nm² by 22.5 Å, with a dipole correction. Its k-mesh is 2×2 shifted for structures and 3×3 for energies, which are extrapolated from a Gaussian smearing of 0.2 eV. Each energy had a search for lower electronic states. rev-vdW-DF2's also tested for a magnet, and the other methods have spin only where it found one. Wavenumbers are with the slab held still, so by the reduced mass the stretch of a bond to one of its atoms is too low, by up to about half where that atom is much the lighter. Reactants and products are each at their lowest found, and apart, from runs that aren't among those timed here. Atoms count as bonded within 1.22 times the sum of their covalent radii plus 0.1 Å, and hollows of different stacking aren't told apart.", "search": "The learned potential PET-MAD began 18 scans and 40 guesses with the bonds half made, and refined the lowest, which it also tried at 24 other places. Another learned potential climbed from 32 copies of the lowest tops. DFT tried 4 of the lowest paths, and a lower one may exist. Moves between sites and conformers are taken to be faster than the step. One calculator jumped between all these structures, which is the likely cause of any warning on its trajectory's energy.", "known_errors": ["Against 15 barriers of small molecules on Ru, Rh, Ir and NiAl, derived from measurements (three are those of functionals that match molecular beams, one of them RPBE), the mean absolute error was 0.41 eV (46% of the mean size) in rev-vdW-DF2, 0.50 (55%) in r²SCAN+rVV10, 0.35 (39%) in optB88-vdW and 0.16 (18%) in RPBE. On average rev-vdW-DF2 put the 7 from the gas 0.56 eV (77%) too low, the 5 splittings on the surface 0.29 eV (31%) too low and the 3 recombinations 0.28 eV (22%) too high. In rev-vdW-DF2, 29 differences between them of over 0.2 eV (0.87 on average) were 58% off, and 86% had the right sign. So rev-vdW-DF2 missed our pass mark (0.2 eV and 25%, with differences under 50% off and 85% right in sign). RPBE met it. Trends between faces are barely tested. No measured case had a halogen, a precursor or a large ligand, or was on Mo or a silicide.", "A random 162 steps were searched again on PET-MAD alone, about three times as hard and from another seed. In rev-vdW-DF2 its top was over 0.1 eV lower (about 14% of a typical barrier) in 24, and that much higher in 11. Only 10 of the lower ones were converged saddles that lead to the products, and those were at most 0.5 eV lower.", "As a test of the program alone, VASP made r²SCAN+rVV10 single points on the same structures for 1099 steps of smaller fragments without spin. Its barriers differed from our DFT code's by a mean 0.004 eV (0.6% of their mean size), and by at most 0.03."], "outcome": "The top is a saddle that was converged on DFT's forces, with a negative curvature along its mode. DFT relaxations from its two sides gave the structures before and after it. Those could stop at 0.05 eV/Å, so either may be a shelf and no true minimum.", "top_above_the_reactants_eV": {"rev-vdW-DF2": 1.0, "r²SCAN+rVV10": 1.07, "optB88-vdW": 0.99, "RPBE": 0.9, "range": "0.17 eV, 17% of their mean size (0.08 eV without RPBE)"}, "reaction_energy_eV": {"rev-vdW-DF2": -0.18, "r²SCAN+rVV10": -0.21, "optB88-vdW": -0.18, "RPBE": -0.18, "range": "0.03 eV, 16% of their mean size (0.03 eV without RPBE)", "signs": "agree"}, "rates": {"about": "By transition-state theory, at kT/h over the highest in free energy of the top and the two sides, with no tunnelling, diffusion or count of equivalent paths. Where two fragments meet, a constant is per site, and is to be multiplied by both coverages. The adsorbate's atoms vibrate harmonically on a rigid slab, with imaginary modes and those under 50 cm⁻¹ raised to that, which understates the entropy of what is loosely bound.", "°C": [200, 300, 400], "forward": {"rev-vdW-DF2_zero_point_change_to_the_top_eV": -0.15, "rev-vdW-DF2_prefactor_over_the_top_at_300_°C_per_s": "1.4e+12", "log10_rate_constant_per_s": {"rev-vdW-DF2": [3.1, 4.7, 5.8], "r²SCAN+rVV10": [2.3, 4.1, 5.3], "optB88-vdW": [3.2, 4.8, 5.9], "RPBE": [4.1, 5.5, 6.5], "range": [1.8, 1.4, 1.2], "range_without_RPBE": [0.9, 0.7, 0.6]}}, "backward": {"rev-vdW-DF2_zero_point_change_to_the_top_eV": -0.11, "rev-vdW-DF2_prefactor_over_the_top_at_300_°C_per_s": "5.9e+12", "log10_rate_constant_per_s": {"rev-vdW-DF2": [1.4, 3.4, 4.8], "r²SCAN+rVV10": [0.3, 2.5, 4.1], "optB88-vdW": [1.4, 3.4, 4.8], "RPBE": [2.4, 4.2, 5.5], "range": [2.1, 1.7, 1.4], "range_without_RPBE": [1.1, 0.9, 0.7]}}}, "in_rev-vdW-DF2": {"apart": {"NH3*": "N to 1 Ru", "O*": "O to 2 Ru", "NH2*": "N to 2 Ru", "OH*": "O to 2 Ru"}, "along_the_path": {"before": {"eV_against_the_top_on_the_structures_mesh": -0.49, "parting_N1–H4_Å": 1.04, "forming_H4–O5_Å": 1.95, "bonded": "N to 1 Ru; O to 1 Ru"}, "top": {"eV_against_the_top_on_the_structures_mesh": 0.0, "parting_N1–H4_Å": 1.45, "forming_H4–O5_Å": 1.12, "bonded": "N to 1 Ru; O to 1 Ru"}, "after": {"eV_against_the_top_on_the_structures_mesh": -1.23, "parting_N1–H4_Å": 5.5, "forming_H4–O5_Å": 0.98, "bonded": "N to 2 Ru; O to 2 Ru"}}, "at_the_top": {"bonds_to_the_slab_Å": {"N1–Ru(s)": [2.04], "O5–Ru(s)": [1.83]}, "own_bonds_Å": {"N1–H2": 1.03, "N1–H3": 1.02, "H4–O5": 1.12}, "bader_charge_e": -0.72, "bader_charges_e": {"N1": -1.07, "H2": 0.36, "H3": 0.36, "H4": 0.56, "O5": -0.92}, "work_function_eV": {"clean": 4.87, "with_it": 4.83}, "d_band_centre_of_the_bonded_atoms_when_clean_eV": -1.32, "largest_move_of_a_slab_atom_Å": 0.09, "wavenumbers_cm-1": "604i 72 120 164 340 468 655 673 704 929 1202 1353 1476 3344 3434", "structure_Å": "N1 0.00 0.00 1.84; H2 -0.90 -0.46 1.97; H3 0.65 -0.37 2.54; H4 -0.14 1.44 1.93; O5 -0.14 2.53 1.69; Ru(s) 0.67 -0.03 -0.09; Ru(s) 0.35 2.73 -0.06"}}, "run_times": ["a search for a fragment's poses with the learned potential PET-MAD (84 atoms): 68 s on 16 vCPUs (AMD EPYC).", "a search for a step's saddles with the learned potential PET-MAD (85 atoms): 537 s on 16 vCPUs (AMD EPYC).", "rev-vdW-DF2 search for a saddle and its ends in our DFT code, with the learned potential PET-MAD choosing the steps, 2 runs (85 atoms): 503 to 2,967 s each on 16 vCPUs (AMD EPYC, Intel Xeon).", "rev-vdW-DF2 relaxation of a slab in our DFT code (80 atoms): 45 s on 16 vCPUs (AMD EPYC).", "rev-vdW-DF2 single point on a slab in our DFT code, with a search for lower electronic states, 3 runs (80 to 85 atoms): 29 to 800 s each on 16 vCPUs (AMD EPYC, Intel Xeon).", "r²SCAN+rVV10 single point on a slab in our DFT code, with a search for lower electronic states, 2 runs (80 to 85 atoms): 156 to 169 s each on 16 vCPUs (AMD EPYC).", "optB88-vdW single point on a slab in our DFT code, with a search for lower electronic states, 2 runs (80 to 85 atoms): 54 to 72 s each on 16 vCPUs (AMD EPYC).", "RPBE single point on a slab in our DFT code, with a search for lower electronic states, 2 runs (80 to 85 atoms): 37 to 50 s each on 16 vCPUs (AMD EPYC).", "searches for saddles and their ends with a learned potential, and not DFT (85 atoms): 22 s on one shared H100.", "rev-vdW-DF2 force constants of an adsorbate by finite differences in our DFT code (85 atoms): 1,866 s on 16 vCPUs (Intel Xeon)."]}